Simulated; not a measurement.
{"formula": "ZnSe", "space_group": "F-43m", "property": "a dopant's or impurity's charge states, levels and formation energy", "of": {"defect": "As on Zn's site"}, "series": ["Guests on Zn's site in ZnSe (F-43m)", "As on Zn's site in different crystals"], "results": {"r²SCAN": {"method": {"name": "r²SCAN supercell at one k-point, searched from several starting structures in PBEsol, corrected for its size, and set against HSE06's band edges, with the energies of the states that are stable or nearly so from a larger supercell of 128 atoms", "program": "VASP 6.6.1 for the supercells and the alignment of the band edges, and our DFT code for the host's permittivities, gap in HSE06 and competing phases, with our own scripts for the search, the relaxations and the size correction", "known_error": "As it's run here, against 16 measured levels of s and p elements on a site (12 in Si or Ge), this method was 0.09 eV off on average, or 7% of the gap (34% at worst), where guessing mid-gap is 31% off. That passed our mark. It gave no value for 2 more. The tests of the method as it's run here weren't blind: the calculation, and our rules for which values count, were refined after results on those cases had been seen, though nothing was fitted to them. Formation energies were checked only for 8 interstitial 3d metals in Si, and were 0.43 eV (16%) from measured ones on average, and mostly too low.", "formation_energies": "They are VASP's, all raised by 0.02 eV, which is our DFT code's difference from it on single points at a charge of +1, each with its own elements. That is because VASP's PAW files here are lighter."}, "values": {"host_band_gap_in_HSE06_eV": 2.42, "stable_charges": [2, 1, 0, -1], "transition_levels": [{"charges": "+2/+1", "above_valence_band_eV": 0.08, "below_conduction_band_eV": 2.34}, {"charges": "+1/0", "above_valence_band_eV": 1.65, "below_conduction_band_eV": 0.78}, {"charges": "0/-1", "above_valence_band_eV": 2.15, "below_conduction_band_eV": 0.27}], "formation_energy_with_fermi_level_at_valence_band_top_eV": {"+3": 0.65, "+2": 0.23, "+1": 0.32, "0": 1.96, "-1": 4.11, "-2": 6.95}, "formation_energy_with_fermi_level_in_mid_gap_eV": 1.53, "growth_for_these_energies": {"favours_the_defect": "most", "chemical_potentials_from_elements_at_0_K_eV": {"As": 0.0, "Zn": -1.47}, "in_equilibrium_with": ["solid As₄Se₄ from the Materials Project"]}, "unpaired_electrons": {"+2": 1, "+1": 0, "0": 1, "-1": 0}, "capture_of_a_carrier": {"charge_before": 0, "captures": "hole", "zero_phonon_line_eV": 1.64, "relaxation_energy_eV": 0.75, "mean_phonon_energy_meV": 12, "huang_rhys_factor": 62.5, "classical_barrier_to_nonradiative_capture_eV": 0.27, "emission_peak_if_radiative_eV": 0.89, "emission_width_at_300_K_eV": 0.47}}, "bader_charges": {"method": "Bader's partition of r²SCAN's density in our DFT code, on VASP's structures and spins, in units of e. They are usually much smaller than formal charges.", "by_the_cell's_charge": {"+2": {"guest": 0.65, "atom_that_it_replaces": 0.84, "nearest_neighbours": [{"element": "Se", "count": 4, "mean_charge": -0.57, "in_the_perfect_crystal": -0.84}]}, "+1": {"guest": 0.65, "atom_that_it_replaces": 0.84, "nearest_neighbours": [{"element": "Se", "count": 4, "mean_charge": -0.68, "in_the_perfect_crystal": -0.84}]}, "0": {"guest": 0.42, "atom_that_it_replaces": 0.84, "nearest_neighbours": [{"element": "Se", "count": 4, "mean_charge": -0.74, "in_the_perfect_crystal": -0.84}]}, "−1": {"guest": 0.17, "atom_that_it_replaces": 0.84, "nearest_neighbours": [{"element": "Zn", "count": 1, "mean_charge": 0.74, "in_the_perfect_crystal": 0.84}, {"element": "Se", "count": 3, "mean_charge": -0.75, "in_the_perfect_crystal": -0.84}]}}}, "second_code": {"method": "Our DFT code repeated the stable states in r²SCAN as single points on VASP's structures and spins, with its own PAW files and its own energies of the elements. It then searched each for a lower electronic state, with the spin free and the atoms held. The structures, the band edges, any change in a larger supercell and any hydrogen-like estimate are taken from the first calculation, so those aren't checked.", "levels_above_valence_band": {"(+2/+1)": {"VASP_eV": 0.08, "dft_eV": 0.1, "difference_as_percent_of_the_gap": 0.7}, "(+1/0)": {"VASP_eV": 1.65, "dft_eV": 1.65, "difference_as_percent_of_the_gap": 0.2}, "(0/−1)": {"VASP_eV": 2.15, "dft_eV": 2.15, "difference_as_percent_of_the_gap": -0.2}}, "formation_energy_from_the_elements_in_mid_gap": {"VASP_eV": 2.98, "dft_eV": 2.99, "difference_as_percent": 0.5}, "search_by_charge": {"+2": "It found no state more than 0.05 eV lower.", "+1": "It found no state more than 0.05 eV lower.", "0": "It found no state more than 0.05 eV lower.", "−1": "It found no state more than 0.05 eV lower."}}, "g0w0": {"method": "Our DFT code ran G₀W₀ from r²SCAN, without spin–orbit coupling, on the host's own cell, with a k-mesh of 4×4×4, and on the defect's closed shells, with the supercell's 54 sites and one k-point. A closed shell's quasiparticle gives the level with the atoms held, and our own code corrects that for the cell's size, taking its charge as a point. VASP's energy of the relaxation that follows is added where an electron leaves, and subtracted where one arrives. A level that takes several electrons at once is the mean of its steps. These levels weren't converged in the cell's size or checked against measurements, and a d or f level can depend strongly on the functional from which G₀W₀ starts.", "host's_gap_eV": 2.77, "levels": {"(+2/+1)": {"r²SCAN's_level_as_percent_of_HSE06's_gap": 3, "G₀W₀'s_level_above_its_valence_band_eV": 0.25, "as_percent_of_its_gap": 9, "steps": [{"from_charge": 1, "to_charge": 2, "G₀W₀'s_level_with_the_atoms_held_eV": -0.04, "r²SCAN's_relaxation_energy_eV": 0.24, "change_in_a_larger_supercell_eV": 0.05}]}, "(+1/0)": {"r²SCAN's_level_as_percent_of_HSE06's_gap": 68, "G₀W₀'s_level_above_its_valence_band_eV": 1.92, "as_percent_of_its_gap": 69, "steps": [{"from_charge": 1, "to_charge": 0, "G₀W₀'s_level_with_the_atoms_held_eV": 2.82, "r²SCAN's_relaxation_energy_eV": 0.94, "change_in_a_larger_supercell_eV": 0.03}]}, "(0/−1)": {"r²SCAN's_level_as_percent_of_HSE06's_gap": 89, "G₀W₀'s_level_above_its_valence_band_eV": 2.37, "as_percent_of_its_gap": 86, "steps": [{"from_charge": -1, "to_charge": 0, "G₀W₀'s_level_with_the_atoms_held_eV": 1.57, "r²SCAN's_relaxation_energy_eV": 0.85, "change_in_a_larger_supercell_eV": -0.05}]}}}}, "HSE06": {"method": {"name": "HSE06 supercell at one k-point, with the atoms relaxed from where r²SCAN left them after a search in PBEsol, and corrected for its size, with r²SCAN's changes of energy in a larger supercell of 128 atoms", "program": "Our DFT code, after the semilocal runs in VASP 6.6.1, with our own scripts for the search, the relaxations and the size correction", "known_error": "As it's run here, against 18 measured levels of s and p elements on a site (13 in Si or Ge), this method was 0.08 eV off on average, or 9% of the gap (36% at worst), and mostly too high, where guessing mid-gap is 32% off. That passed our mark. The tests of the method as it's run here weren't blind: the calculation, and our rules for which values count, were refined after results on those cases had been seen, though nothing was fitted to them."}, "values": {"host_band_gap_eV": 2.42, "stable_charges": [2, 1, 0, -1], "transition_levels": [{"charges": "+2/+1", "above_valence_band_eV": 0.16, "below_conduction_band_eV": 2.26}, {"charges": "+1/0", "above_valence_band_eV": 1.68, "below_conduction_band_eV": 0.74}, {"charges": "0/-1", "above_valence_band_eV": 2.17, "below_conduction_band_eV": 0.25}], "capture_of_a_carrier": {"charge_before": 0, "captures": "hole", "zero_phonon_line_eV": 1.68, "relaxation_energy_eV": 0.81, "mean_phonon_energy_meV": 13, "huang_rhys_factor": 63.0, "classical_barrier_to_nonradiative_capture_eV": 0.23, "emission_peak_if_radiative_eV": 0.87, "emission_width_at_300_K_eV": 0.49}}}, "DD-RSH-CAM": {"method": {"name": "DD-RSH-CAM supercell at one k-point, with the atoms relaxed from where r²SCAN left them after a search in PBEsol, and corrected for its size, with r²SCAN's changes of energy in a larger supercell of 128 atoms", "program": "Our DFT code, after the semilocal runs in VASP 6.6.1, with our own scripts for the search, the relaxations and the size correction", "known_error": "As it's run here, against 16 measured levels of s and p elements on a site (13 in Si or Ge), this method was 0.10 eV off on average, or 10% of the gap (42% at worst), and mostly too high, where guessing mid-gap is 31% off. That passed our mark. It gave no value for 2 more. The tests of the method as it's run here weren't blind: the calculation, and our rules for which values count, were refined after results on those cases had been seen, though nothing was fitted to them."}, "values": {"host_band_gap_eV": 3.08, "stable_charges": [3, 2, 1, 0, -1], "transition_levels": [{"charges": "+3/+2", "above_valence_band_eV": 0.08, "below_conduction_band_eV": 3.0}, {"charges": "+2/+1", "above_valence_band_eV": 0.49, "below_conduction_band_eV": 2.59}, {"charges": "+1/0", "above_valence_band_eV": 1.99, "below_conduction_band_eV": 1.09}, {"charges": "0/-1", "above_valence_band_eV": 2.55, "below_conduction_band_eV": 0.53}], "capture_of_a_carrier": {"charge_before": 0, "captures": "hole", "zero_phonon_line_eV": 1.99, "relaxation_energy_eV": 0.82, "mean_phonon_energy_meV": 13, "huang_rhys_factor": 61.6, "classical_barrier_to_nonradiative_capture_eV": 0.42, "emission_peak_if_radiative_eV": 1.17, "emission_width_at_300_K_eV": 0.49}}}}, "agreement": "The functionals r²SCAN, HSE06 and DD-RSH-CAM agree that this defect can turn positive (a donor level) or negative (an acceptor level), but not on its charges: in r²SCAN and HSE06 it is stable at a charge of +2, +1, 0 and −1; in DD-RSH-CAM at +3, +2, +1, 0 and −1. A level counts here however deep it is, and needn't dope the crystal. Of the levels that can be compared, (+2/+1) differs most: r²SCAN, HSE06 and DD-RSH-CAM put it 3%, 7% and 16% of the way up their gaps, and differ by 13% of the gap. These results aren't independent: the hybrids start from r²SCAN's structures and spins, or from each other's, and try no other charge, and r²SCAN takes HSE06's band edges.", "formation_energy_from_the_elements_in_mid_gap": {"about": "The guest comes from its element at 0 K, and any atom that it replaces returns to its own, so no compound limits their chemical potentials. The Fermi level is in the middle of HSE06's gap, and each method has its own lowest charge there. The elements have r²SCAN's structures and magnetic orders in each method, but for weak moments and moves worth under 0.05 eV, and any change that r²SCAN found in a larger supercell is added in each. Unless it's noted otherwise, the r²SCAN and rev-vdW-DF2 values are VASP's, shifted by our DFT code's difference from it on single points in r²SCAN. The HSE06 value comes from the same code and supercells as its levels, with no dispersion forces. The rev-vdW-DF2 value comes from single points in VASP on r²SCAN's structures and spins, at each charge within 0.5 eV of the lowest in r²SCAN. HSE06's and rev-vdW-DF2's formation energies haven't been checked against measurements.", "r²SCAN": {"program": "VASP, shifted towards our DFT code", "charge": 1, "energy_eV": 2.99}, "HSE06": {"program": "our DFT code", "charge": 1, "energy_eV": 3.13, "by_charge_with_fermi_level_at_valence_band_top_eV": {"+2": 1.76, "+1": 1.92, "0": 3.6, "−1": 5.78}}, "rev-vdW-DF2": {"program": "VASP, shifted towards our DFT code", "charge": 1, "energy_eV": 2.45}, "agreement": {"on_the_sign": "they agree", "spread_eV": 0.68, "spread_as_percent_of_the_mean_size": 24}}, "explaining_quantities": {"about": "These are for the first supercell, and the charges that came out stable, except those whose energy is only an estimate. Each functional relaxes from the last one's structure, and stops once it's predicted to gain under 8 meV more (16 in r²SCAN, after its first step), so distances may be a few hundredths of an Å off its own minimum, or still the last one's. One k-point can split bonds that should be equal, by as much as 6% for a soft centre in a narrow gap, and so a splitting of that size doesn't show a real distortion. A guest's move off its site may be false too. Orbitals are Kohn–Sham ones at the supercell's one k-point, which misses the band edges, and count from that functional's own valence-band top with no correction for the cell's charge, so they aren't transition levels. The nearest atoms needn't all be bonded.", "host_band_edges_on_r²SCAN's_structure_with_the_mean_potentials_aligned": {"r²SCAN": {"valence_band_top_eV": 0.0, "conduction_band_bottom_eV": 1.86}, "HSE06": {"valence_band_top_eV": -0.34, "conduction_band_bottom_eV": 2.08}}, "host_static_permittivity_in_r²SCAN_principal_values": [9.5, 9.5, 9.5], "r²SCAN": {"moments_and_shares": "within VASP's atomic spheres", "nearest_atoms_of_the_replaced_atom_Å": {"Se": [2.45, 2.45, 2.46, 2.46]}, "by_charge": {"+2": {"no_atom_moved_in_this_functional": true, "nearest_atoms_Å": {"Se": [2.5, 2.51, 2.54, 2.55]}, "guest_off_its_site_Å": 0.02, "largest_move_of_a_host_atom_Å": 0.12, "the_cell's_moment_μB": 1, "moment_on_the_guest_μB": 0.07, "highest_filled_orbital": {"eV": -0.17, "percent_on_the_guest": 0}, "lowest_empty_orbital": {"eV": 0.22, "percent_on_the_guest": 16}}, "+1": {"no_atom_moved_in_this_functional": true, "nearest_atoms_Å": {"Se": [2.55, 2.56, 2.62, 2.63]}, "guest_off_its_site_Å": 0.1, "largest_move_of_a_host_atom_Å": 0.23, "the_cell's_moment_μB": 0, "highest_filled_orbital": {"eV": 0.08, "percent_on_the_guest": 14}, "lowest_empty_orbital": {"eV": 2.15, "percent_on_the_guest": 43}}, "0": {"no_atom_moved_in_this_functional": true, "nearest_atoms_Å": {"Se": [2.55, 2.58, 2.59, 3.06]}, "guest_off_its_site_Å": 0.81, "largest_move_of_a_host_atom_Å": 0.33, "the_cell's_moment_μB": 1, "moment_on_the_guest_μB": 0.35, "highest_filled_orbital": {"eV": 0.98, "percent_on_the_guest": 44}, "lowest_empty_orbital": {"eV": 2.04, "percent_on_the_guest": 52}}, "-1": {"nearest_atoms_Å": {"Zn": [2.46], "Se": [2.56, 2.61, 2.65]}, "guest_off_its_site_Å": 0.9, "largest_move_of_a_host_atom_Å": 0.86, "the_cell's_moment_μB": 0, "highest_filled_orbital": {"eV": 1.11, "percent_on_the_guest": 34}, "lowest_empty_orbital": {"eV": 2.65, "percent_on_the_guest": 36}}}}, "HSE06": {"moments_and_shares": "Hirshfeld's and Voronoi's, in our DFT code", "nearest_atoms_of_the_replaced_atom_Å": {"Se": [2.45, 2.45, 2.46, 2.46]}, "by_charge": {"+2": {"nearest_atoms_Å": {"Se": [2.47, 2.48, 2.52, 2.52]}, "guest_off_its_site_Å": 0.03, "largest_move_of_a_host_atom_Å": 0.13, "the_cell's_moment_μB": 1, "moment_on_the_guest_μB": 0.09, "highest_filled_orbital": {"eV": 0.07, "percent_on_the_guest": 13}, "lowest_empty_orbital": {"eV": 0.94, "percent_on_the_guest": 14}}, "+1": {"nearest_atoms_Å": {"Se": [2.5, 2.52, 2.61, 2.61]}, "guest_off_its_site_Å": 0.11, "largest_move_of_a_host_atom_Å": 0.22, "the_cell's_moment_μB": 0, "highest_filled_orbital": {"eV": 0.29, "percent_on_the_guest": 13}, "lowest_empty_orbital": {"eV": 2.84, "percent_on_the_guest": 39}}, "0": {"nearest_atoms_Å": {"Se": [2.51, 2.56, 2.57, 3.05]}, "guest_off_its_site_Å": 0.81, "largest_move_of_a_host_atom_Å": 0.31, "the_cell's_moment_μB": 1, "moment_on_the_guest_μB": 0.58, "highest_filled_orbital": {"eV": 1.01, "percent_on_the_guest": 43}, "lowest_empty_orbital": {"eV": 2.58, "percent_on_the_guest": 51}}, "-1": {"nearest_atoms_Å": {"Zn": [2.48], "Se": [2.54, 2.59, 2.64]}, "guest_off_its_site_Å": 0.88, "largest_move_of_a_host_atom_Å": 0.86, "the_cell's_moment_μB": 0, "highest_filled_orbital": {"eV": 1.18, "percent_on_the_guest": 34}, "lowest_empty_orbital": {"eV": 3.29, "percent_on_the_guest": 34}}}}, "DD-RSH-CAM": {"moments_and_shares": "Hirshfeld's and Voronoi's, in our DFT code", "nearest_atoms_of_the_replaced_atom_Å": {"Se": [2.45, 2.45, 2.46, 2.46]}, "by_charge": {"+3": {"nearest_atoms_Å": {"Se": [2.37, 2.37, 2.36, 2.37]}, "guest_off_its_site_Å": 0.02, "largest_move_of_a_host_atom_Å": 0.17, "the_cell's_moment_μB": 0, "highest_filled_orbital": {"eV": -0.25, "percent_on_the_guest": 0}, "lowest_empty_orbital": {"eV": 1.56, "percent_on_the_guest": 16}}, "+2": {"nearest_atoms_Å": {"Se": [2.45, 2.46, 2.5, 2.51]}, "guest_off_its_site_Å": 0.04, "largest_move_of_a_host_atom_Å": 0.13, "the_cell's_moment_μB": 1, "moment_on_the_guest_μB": 0.09, "highest_filled_orbital": {"eV": 0.22, "percent_on_the_guest": 14}, "lowest_empty_orbital": {"eV": 1.48, "percent_on_the_guest": 14}}, "+1": {"nearest_atoms_Å": {"Se": [2.5, 2.51, 2.61, 2.61]}, "guest_off_its_site_Å": 0.15, "largest_move_of_a_host_atom_Å": 0.25, "the_cell's_moment_μB": 0, "highest_filled_orbital": {"eV": 0.42, "percent_on_the_guest": 13}, "lowest_empty_orbital": {"eV": 3.32, "percent_on_the_guest": 39}}, "0": {"nearest_atoms_Å": {"Se": [2.51, 2.57, 2.58, 3.04]}, "guest_off_its_site_Å": 0.85, "largest_move_of_a_host_atom_Å": 0.32, "the_cell's_moment_μB": 1, "moment_on_the_guest_μB": 0.58, "highest_filled_orbital": {"eV": 1.14, "percent_on_the_guest": 43}, "lowest_empty_orbital": {"eV": 3.09, "percent_on_the_guest": 50}}, "-1": {"nearest_atoms_Å": {"Zn": [2.51], "Se": [2.53, 2.58, 2.64]}, "guest_off_its_site_Å": 0.9, "largest_move_of_a_host_atom_Å": 0.81, "the_cell's_moment_μB": 0, "highest_filled_orbital": {"eV": 1.39, "percent_on_the_guest": 36}, "lowest_empty_orbital": {"eV": 3.85, "percent_on_the_guest": 35}}}}}, "structure": {"host": {"relaxed_in": "r²SCAN", "relaxed_by": "our DFT code", "cell": {"a": 5.667}, "sites": [["Zn", "4a", 0, 0, 0], ["Se", "4c", 0.25, 0.25, 0.25]], "starting_structure": "a measured one from the Crystallography Open Database"}, "defect_in_r²SCAN": {"supercell_vectors_Å": [[-8.5, 0.0, 8.5], [0.0, 8.5, 8.5], [-8.5, 8.5, 0.0]], "the_16_nearest_atoms_from_the_guest_by_charge_Å": {"+2": [["Se", -1.44, 1.47, -1.43], ["Se", 1.43, 1.48, 1.44], ["Se", -1.49, -1.44, 1.48], ["Se", 1.48, -1.45, -1.49], ["Zn", 0.05, -2.86, 2.88], ["Zn", 2.88, -2.86, 0.05], ["Zn", 2.86, -0.05, 2.87], ["Zn", -2.89, -2.86, -0.06], ["Zn", -0.06, -2.86, -2.89], ["Zn", -2.88, -0.05, -2.88], ["Zn", 2.88, 2.91, -0.08], ["Zn", 2.89, 0.09, -2.9], ["Zn", 0.08, 2.91, -2.89], ["Zn", -2.9, 0.1, 2.89], ["Zn", -0.1, 2.91, 2.89], ["Zn", -2.9, 2.91, 0.09]], "+1": [["Se", -1.44, 1.54, -1.43], ["Se", 1.42, 1.58, 1.42], ["Se", 1.54, -1.39, -1.6], ["Se", -1.6, -1.39, 1.54], ["Zn", 2.85, -2.77, -0.02], ["Zn", -0.02, -2.77, 2.85], ["Zn", 2.83, 0.06, 2.83], ["Zn", -0.03, -2.77, -2.9], ["Zn", -2.9, -2.78, -0.03], ["Zn", -2.87, 0.05, -2.87], ["Zn", -0.08, 2.97, 2.85], ["Zn", 2.85, 2.97, -0.08], ["Zn", 2.89, 0.15, -2.93], ["Zn", -2.93, 0.15, 2.89], ["Zn", 0.05, 2.95, -2.88], ["Zn", -2.88, 2.96, 0.05]], "0": [["Se", 1.08, 2.04, 1.08], ["Se", 1.21, -0.99, -2.06], ["Se", -2.07, -1.0, 1.2], ["Se", -1.72, 1.85, -1.72], ["Zn", -0.45, -2.33, 2.47], ["Zn", 2.47, -2.33, -0.44], ["Zn", 2.45, 0.53, 2.45], ["Se", 0.97, -3.67, 0.97], ["Se", 0.98, -0.87, 3.83], ["Se", 3.83, -0.87, 0.98], ["Zn", -0.43, -2.31, -3.32], ["Zn", -3.32, -2.32, -0.43], ["Zn", -0.49, 3.4, 2.42], ["Zn", 2.42, 3.41, -0.48], ["Zn", 2.47, 0.62, -3.36], ["Zn", -3.37, 0.62, 2.47]], "-1": [["Zn", -1.82, -1.63, -0.27], ["Se", -0.98, 2.05, -1.19], ["Se", 2.03, -0.84, -1.41], ["Se", -1.32, -0.94, 2.09], ["Se", 1.89, 2.14, 1.54], ["Zn", 0.55, -2.22, -2.76], ["Zn", -2.41, 0.72, -2.68], ["Zn", 0.46, -2.14, 3.19], ["Se", -0.85, -3.6, -1.28], ["Zn", 3.35, -2.13, 0.19], ["Se", -3.81, -0.68, -1.25], ["Zn", -2.4, 0.82, 3.25], ["Se", -0.93, -0.73, -4.04], ["Zn", -2.32, 3.52, 0.29], ["Se", 1.87, -3.49, 1.65], ["Zn", 3.37, 0.76, -2.59]]}}}, "notes": {"on all the methods": ["Charges from +3 to −3 were calculated, in a supercell of 54 atoms whose images lie 12.0 Å apart. There, at one mean-value k-point, away from Γ, VASP relaxed 91 defect structures with PBEsol, and then, with r²SCAN, the best at each charge that the defect held. A relaxation stops, often at its first step in the second functional, once it is predicted to gain under 4 meV more in the first or 8 meV in the second (16 after its first step), and that gain is counted. One that runs out of steps may have up to 50 meV left. The size correction (after Kumagai and Oba) uses a static permittivity of 9.5. Of the structures in PBEsol, 48 began from random distortions, at charges of +3, +2, +1, 0, −1 and −2. Where PBEsol left other forms near the best there, the lowest few were relaxed in r²SCAN too. Last, 13 in PBEsol began from the best structure of a nearby charge. That stage found no clearly lower state that is counted.", "Only the nearest neighbours are listed, so longer bonds may be left out.", "Every value leaves out spin–orbit coupling, which in r²SCAN narrows the host's gap by 0.12 eV (7%).", "The host was relaxed with its symmetry kept. On a coarser k-mesh that both codes took, VASP's gap with the supercell's PAW files differs from our DFT code's in HSE06 by −0.020 eV (−0.8%), and in DD-RSH-CAM by −0.033 eV (−1.1%).", "DD-RSH-CAM's share of exact exchange comes from the electronic permittivity in r²SCAN, and wasn't made self-consistent. Fitted to the screening in the random-phase approximation on r²SCAN's bands, its inverse range is 1.23 Å⁻¹.", "The search can still miss a lower structure. In 91 settled defects of a random sample, twelve further random starting structures at each charge that they held lowered the least energy at some Fermi level by over 0.1 eV in 11, in r²SCAN's first supercell. The median of those falls was 0.4 eV (17% of the gap), and the largest 1.9 eV. Counting unstable charges too, 27 of 424 states fell by over 0.1 eV. This record's values include no such further random structures.", "To scale any error here, 0.1 eV is 4.1% of this crystal's gap in HSE06. The tests and other runs of ours that the methods' notes cite mostly used earlier builds of the programs."], "on r²SCAN": ["Aligned by the mean electrostatic potential, HSE06's valence-band top lies 0.34 eV below r²SCAN's, and its conduction-band bottom 0.22 eV above r²SCAN's, whose gap is 1.86 eV with the supercell's settings. Unless it is said below, a deep level stays put while those edges move, so its depth changes by that edge's shift.", "With r²SCAN, VASP also relaxed the states that are stable or nearly so in a larger supercell, of 128 atoms whose images lie 16.0 Å apart, and corrected them likewise. That changed their energies by 0.00 eV at +2, +0.05 eV at +1, +0.08 eV at 0, +0.03 eV at −1 and +0.30 eV at −2. The results include those changes, while the structures and the relaxation that follows a capture are the first cell's. Any other charge takes the change of the nearest one that was repeated. Counting from the valence-band top, the first cell alone gave (+2/+1) at 0.03 eV; (+1/0) at 1.61 eV; (0/−1) at 2.21 eV.", "At a charge of +2, with one unpaired electron and 83% of the atoms' spin on four Se and one As, it has 4 Se at 2.50 to 2.55 Å, where Zn had 4 Se at 2.45 Å. At a charge of +1, it has 4 Se at 2.55 to 2.63 Å, where Zn had 4 Se at 2.45 Å. At a charge of 0, with one unpaired electron and 62% of the atoms' spin on one As, it has 4 Se at 2.55 to 3.06 Å, where Zn had 4 Se at 2.45 Å, and lies 0.8 Å off the site. At a charge of −1, it has 1 Zn at 2.46 Å and 3 Se at 2.56 to 2.65 Å, where Zn had 4 Se at 2.45 Å (of which 1 Se is now 3.25 Å away), and lies 0.9 Å off the site, and one Zn atom has moved 0.9 Å towards the defect's site.", "At a charge of 0 the defect can capture a hole from the valence-band top, which frees 1.64 eV. The atoms then move, by 7.1 amu^½ Å in mass-weighted distance, and give 0.75 eV to phonons, so the emission peaks at 0.89 eV. Of that relaxation, 0.07 eV is the correction for the cell's size, mostly for the ions' polarisation beyond it. The motion and its forces are only those within the cell. By the forces that set off that motion, the phonons' mean energy is 12 meV, and so the Huang–Rhys factor is 62. That makes the band 0.22 eV wide at half its height in the cold, and 0.47 eV at 300 K. The two states' parabolas cross 0.27 eV up, which is the classical barrier to capture without light. Any error in HSE06's gap passes into these energies. Stiff modes rule the phonons' mean energy, so the Huang–Rhys factor is a lower bound. In our tests of an earlier version of this method in GaN, emission peaks were 0.15 to 0.9 eV too low, or 4 to 26% of its gap.", "That near the valence-band top, and at so high a charge, (+2/+1) may not lie in the gap at all, given the error of the correction for the cell's size.", "With the Fermi level at the valence-band top, the formation energy is 9.96 eV at a charge of −3. By these runs that charge is never stable, and in a larger cell the defect may not keep it.", "At a charge of +3, where it isn't stable, the last carriers may be the band's own, which only so small a cell holds near the defect. The size correction reaches 1.8 eV in the first supercell, so the energy at a charge of +3 is less sure. The level (+2/+1) lies inside r²SCAN's own valence band, and would leave the gap if it moved with that edge to HSE06's. HSE06 often makes so wide a gap too narrow, by a few tenths of an eV or, in the widest, by over 2 eV, so levels may lie further from one edge or both than is given, and one just inside the true gap may be missed. The edges' error also passes into the formation energies of charged states, and of those with a shallow or localised carrier.", "The chemical potentials rest on energies at 0 K in r²SCAN, by our DFT code, of the elements, the host and any competing phases, each relaxed within its symmetry and searched for lower magnetic states in small cells. Those phases were picked from lists of known and predicted crystals by earlier calculations and learned potentials' estimates, so one may have been missed. Unmeasured cells that seem to be only the host with a little of the guest weren't counted.", "The formation energy depends only on the difference between the two chemical potentials, and other pairs may give the same.", "The potentials depend on a compound that is made of molecules, and is counted as a solid at 0 K. If it's a gas in a real growth, the defect's cost could differ by an eV or more."], "on HSE06": ["Our DFT code then relaxed the perfect cell and seven of the defect's structures in HSE06, on the same lattice. The perfect cell's atoms hardly moved. The valence-band top is the perfect cell's highest level, moved by HSE06's step from its k-point to the true top, and the gap of 2.4 eV is HSE06's by our DFT code.", "At each structure's end our DFT code searched for a lower electronic state, with the net spin free. The atoms were held in that search, so it can miss a state that is lower only once they have moved. For the states that count it found none more than 0.03 eV lower.", "With r²SCAN, VASP also relaxed the states that are stable or nearly so in a larger supercell, of 128 atoms whose images lie 16.0 Å apart, and corrected them likewise. That changed their energies by 0.00 eV at +2, +0.05 eV at +1, +0.08 eV at 0, +0.03 eV at −1 and +0.30 eV at −2. HSE06 wasn't run in that cell, and its energies at those charges are given the same changes. Any other charge takes the change of the nearest one that was repeated.", "As the Fermi level rises through the gap, the defect's charge goes from +2 to +1, then 0, then −1. (+2/+1) lies 0.16 eV above the valence-band top and 2.26 eV below the conduction-band bottom. (+1/0) lies 1.68 eV above the valence-band top and 0.74 eV below the conduction-band bottom. (0/−1) lies 2.17 eV above the valence-band top and 0.25 eV below the conduction-band bottom.", "Counting from the valence-band top, the study from r²SCAN's energies, in the same gap, has (+2/+1) at 0.08 eV; (+1/0) at 1.64 eV; (0/−1) at 2.15 eV.", "At a charge of +2, with one unpaired electron and 71% of the atoms' spin on four Se, it has 4 Se at 2.47 to 2.52 Å, where Zn had 4 Se at 2.45 Å. At a charge of +1, it has 4 Se at 2.50 to 2.61 Å, where Zn had 4 Se at 2.45 Å. At a charge of 0, with one unpaired electron and 58% of the atoms' spin on one As, it has 4 Se at 2.51 to 3.05 Å, where Zn had 4 Se at 2.45 Å, and lies 0.8 Å off the site. At a charge of −1, it has 1 Zn at 2.48 Å and 3 Se at 2.54 to 2.64 Å, where Zn had 4 Se at 2.45 Å (of which 1 Se is now 3.20 Å away), and lies 0.9 Å off the site, and one Zn atom has moved 0.9 Å towards the defect's site.", "The defect's own relaxation in HSE06 gained 0.02 eV at +3, 0.03 eV at +2, 0.01 eV at +1, 0.00 eV at 0, 0.02 eV at −1, 0.02 eV at −2 and 0.03 eV at −3.", "At a charge of 0 the defect can capture a hole from the valence-band top, which frees 1.68 eV. The atoms then move, by 7.0 amu^½ Å in mass-weighted distance, and give 0.81 eV to phonons, so the emission peaks at 0.87 eV. Of that relaxation, 0.08 eV is the correction for the cell's size, mostly for the ions' polarisation beyond it. The motion and its forces are only those within the cell. By the forces that set off that motion, the phonons' mean energy is 13 meV, and so the Huang–Rhys factor is 63. That makes the band 0.24 eV wide at half its height in the cold, and 0.49 eV at 300 K. The two states' parabolas cross 0.23 eV up, which is the classical barrier to capture without light. Any error in HSE06's gap passes into these energies. Stiff modes rule the phonons' mean energy, so the Huang–Rhys factor is a lower bound. This hybrid's light, as it's calculated here, wasn't checked against measurement.", "That near the valence-band top, and at so high a charge, (+2/+1) may not lie in the gap at all, given the error of the correction for the cell's size.", "HSE06 often makes so wide a gap too narrow, by a few tenths of an eV or, in the widest, by over 2 eV, so levels may lie further from one edge or both than is given, and one just inside the true gap may be missed."], "on DD-RSH-CAM": ["Our DFT code then relaxed the perfect cell and seven of the defect's structures in DD-RSH-CAM, on the same lattice. The perfect cell's atoms hardly moved. The valence-band top is the perfect cell's highest level, moved by DD-RSH-CAM's step from its k-point to the true top, and the gap of 3.1 eV is DD-RSH-CAM's by our DFT code. DD-RSH-CAM's share of exact exchange falls from 100% at short range to 16% at long range, which is the inverse of the crystal's electronic permittivity, and is half way between at 0.4 Å.", "At each structure's end our DFT code searched for a lower electronic state, with the net spin free. The atoms were held in that search, so it can miss a state that is lower only once they have moved. For the states that count it found none more than 0.03 eV lower.", "With r²SCAN, VASP also relaxed the states that are stable or nearly so in a larger supercell, of 128 atoms whose images lie 16.0 Å apart, and corrected them likewise. That changed their energies by 0.00 eV at +2, +0.05 eV at +1, +0.08 eV at 0, +0.03 eV at −1 and +0.30 eV at −2. DD-RSH-CAM wasn't run in that cell, and its energies at those charges are given the same changes. Any other charge takes the change of the nearest one that was repeated.", "As the Fermi level rises through the gap, the defect's charge goes from +3 to +2, then +1, then 0, then −1. (+3/+2) lies 0.08 eV above the valence-band top and 3.00 eV below the conduction-band bottom. (+2/+1) lies 0.49 eV above the valence-band top and 2.59 eV below the conduction-band bottom. (+1/0) lies 1.99 eV above the valence-band top and 1.09 eV below the conduction-band bottom. (0/−1) lies 2.55 eV above the valence-band top and 0.53 eV below the conduction-band bottom.", "Counting from the valence-band top, the study from r²SCAN's energies, in HSE06's gap of 2.4 eV, has (+2/+1) at 0.08 eV; (+1/0) at 1.64 eV; (0/−1) at 2.15 eV. That puts (+2/+1) 2.34 eV, (+1/0) 0.78 eV and (0/−1) 0.27 eV below HSE06's conduction-band bottom.", "At a charge of +3, it has 4 Se at 2.37 Å, where Zn had 4 Se at 2.45 Å. At a charge of +2, with one unpaired electron and 80% of the atoms' spin on four Se and one As, it has 4 Se at 2.45 to 2.51 Å, where Zn had 4 Se at 2.45 Å. At a charge of +1, it has 4 Se at 2.50 to 2.61 Å, where Zn had 4 Se at 2.45 Å. At a charge of 0, with one unpaired electron and 58% of the atoms' spin on one As, it has 4 Se at 2.51 to 3.04 Å, where Zn had 4 Se at 2.45 Å, and lies 0.8 Å off the site. At a charge of −1, it has 1 Zn at 2.51 Å and 3 Se at 2.53 to 2.64 Å, where Zn had 4 Se at 2.45 Å (of which 1 Se is now 3.19 Å away), and lies 0.9 Å off the site, and one Zn atom has moved 0.8 Å towards the defect's site.", "At a charge of −3 it can rearrange, but the best such structure that was found misses being stable by 0.46 eV where it comes nearest: it has 2 Zn at 2.40 Å and 2 Se at 2.50 to 2.80 Å, where Zn had 4 Se at 2.45 Å (of which 2 Se are now 3.35 Å away), and lies 1.7 Å off the site, and one Se atom has moved 1.6 Å away from the defect's site.", "The defect's own relaxation in DD-RSH-CAM gained 0.03 eV at +3, 0.05 eV at +2, 0.03 eV at +1, 0.02 eV at 0, 0.05 eV at −1, 0.06 eV at −2 and 0.07 eV at −3.", "At a charge of 0 the defect can capture a hole from the valence-band top, which frees 1.99 eV. The atoms then move, by 7.1 amu^½ Å in mass-weighted distance, and give 0.82 eV to phonons, so the emission peaks at 1.17 eV. Of that relaxation, 0.08 eV is the correction for the cell's size, mostly for the ions' polarisation beyond it. The motion and its forces are only those within the cell. By the forces that set off that motion, the phonons' mean energy is 13 meV, and so the Huang–Rhys factor is 62. That makes the band 0.25 eV wide at half its height in the cold, and 0.49 eV at 300 K. The two states' parabolas cross 0.42 eV up, which is the classical barrier to capture without light. Any error in DD-RSH-CAM's gap passes into these energies. Stiff modes rule the phonons' mean energy, so the Huang–Rhys factor is a lower bound. This hybrid's light, as it's calculated here, wasn't checked against measurement.", "That near the valence-band top, and at so high a charge, (+3/+2) may not lie in the gap at all, given the error of the correction for the cell's size."]}, "run_times": ["HSE06 single point, with a search for lower states, in our DFT code, 2 runs (54 atoms): 75 to 165 s each on 8 vCPUs (AMD EPYC).", "HSE06 relaxation, with a search for lower states, in our DFT code, 8 runs (54 atoms): 67 to 645 s each on 8 vCPUs (AMD EPYC, Intel Xeon).", "HSE06 band edges of the host in our DFT code (2 atoms): 4 s on 16 vCPUs (AMD EPYC).", "DD-RSH-CAM single point, with a search for lower states, in our DFT code, 2 runs (54 atoms): 119 to 207 s each on 8 vCPUs (AMD EPYC).", "DD-RSH-CAM relaxation, with a search for lower states, in our DFT code, 8 runs (54 atoms): 143 to 853 s each on 8 vCPUs (AMD EPYC, Intel Xeon).", "DD-RSH-CAM band edges of the host in our DFT code (2 atoms): 8 s on 16 vCPUs (AMD EPYC).", "HSE06 single point of a reference in our DFT code, 2 runs (2 atoms): 15 to 28 s each on 8 vCPUs (AMD EPYC).", "r²SCAN single point, with a search for lower states, in our DFT code, 5 runs (54 atoms): 35 to 132 s each on 8 vCPUs (AMD EPYC).", "r²SCAN single point of a reference in our DFT code, 2 runs (2 atoms): 4 to 5 s each on 8 vCPUs (AMD EPYC).", "G₀W₀ of the host in our DFT code (2 atoms): 6 s on 16 vCPUs (AMD EPYC).", "G₀W₀ of a doped supercell in our DFT code, 2 runs (54 atoms): 191 to 616 s each on 16 vCPUs (Intel Xeon)."]}